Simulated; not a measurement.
{"formula": "C14H22CoN4O12", "space_group": "P-1", "property": "magnetic ordering temperature, exchange couplings and magnons", "method": {"name": "r²SCAN+rVV10 fit to collinear orders' energies, with a classical Monte Carlo", "program": "The DFT code and UppASD 6.0.2", "known_error": "On insulators in our tests, it came within a quarter of the measured ordering temperature for 8 of 17, and was mostly too high."}, "notes": ["These values belong to the calculated collinear order, which may well not be the real one, and another order would have others.", "The couplings are from the energies of collinear orders, with the relaxed crystal held. 14 runs were made, in cells of up to 106 atoms. The k-meshes have 12 points.", "The model leaves out anisotropy, which can hold a collinear order against a small gain.", "The Curie–Weiss temperature is much rougher than an ordering temperature, and can have the wrong sign where couplings compete.", "A coupling's neighbours are the number of such pairs that an atom of its first site has, on average.", "With the same couplings, quantum spins S would have mean-field and Curie–Weiss temperatures (S + 1)/S times as large as these classical ones.", "The remaining notes are on the crystal's structure and ground state.", "Without a U, the gap in r²SCAN+rVV10 of a compound with moments on an open d shell can be several times too narrow.", "r²SCAN+rVV10 can choose the wrong magnetic order, or give one to a crystal that really has none."], "caution": "Some of these results are doubtful; see the notes after them.", "structure": {"cell": {"a": 6.802, "b": 8.727, "c": 9.071, "alpha": 65.7, "beta": 87.14, "gamma": 72.75}, "sites": [["N", "2i", 0.1317, 0.8458, 0.874], ["N", "2i", 0.2734, 0.7005, 0.7276], ["H", "2i", 0.0298, 0.123, 0.5717], ["H", "2i", 0.2106, 0.0064, 0.4792], ["H", "2i", 0.2087, 0.6773, 0.3752], ["H", "2i", 0.2376, 0.3733, 0.1679], ["H", "2i", 0.3199, 0.0831, 0.079], ["H", "2i", 0.3142, 0.6761, 0.6255], ["H", "2i", 0.311, 0.1401, 0.7229], ["H", "2i", 0.3385, 0.2311, 0.5123], ["H", "2i", 0.4012, 0.8777, 0.1066], ["H", "2i", 0.4443, 0.6342, 0.3884], ["H", "2i", 0.4992, 0.017, 0.6395], ["Co", "1a", 0, 0, 0], ["C", "2i", 0.1293, 0.6156, 0.1376], ["C", "2i", 0.1765, 0.669, 0.9687], ["C", "2i", 0.1843, 0.0304, 0.5887], ["C", "2i", 0.1915, 0.8618, 0.7282], ["C", "2i", 0.2666, 0.5754, 0.8786], ["C", "2i", 0.3439, 0.1094, 0.6177], ["C", "2i", 0.3512, 0.3845, 0.924], ["O", "2i", 0.0499, 0.7326, 0.1861], ["O", "2i", 0.1716, 0.4492, 0.2333], ["O", "2i", 0.2845, 0.9877, 0.0667], ["O", "2i", 0.3285, 0.283, 0.069], ["O", "2i", 0.3239, 0.6572, 0.447], ["O", "2i", 0.4406, 0.3331, 0.8221]], "relaxed_in": "r²SCAN+rVV10", "starting_structure": "a measured one from the Crystallography Open Database"}, "values": {"curie_temperature_K": null, "mean_field_temperature_K": null, "curie_weiss_temperature_K": -0.98, "model_keeps_the_order": false, "magnon_bandwidth_meV": null, "mean_spins_with_what_they_induce_μB": {"Co": 3.0}, "chief_couplings": [{"pair": "Co–Co", "distance_Å": 6.8, "neighbours": 2, "J_meV": -0.11}, {"pair": "Co–Co", "distance_Å": 8.73, "neighbours": 2, "J_meV": 0.0}, {"pair": "Co–Co", "distance_Å": 9.07, "neighbours": 2, "J_meV": 0.0}, {"pair": "Co–Co", "distance_Å": 9.34, "neighbours": 2, "J_meV": -0.01}]}, "ground_state": {"method": "r²SCAN+rVV10", "program": "dft", "energy_above_hull_meV_per_atom": 113, "magnetic_order": "ferromagnetic", "kind_of_order_is_decided_in_this_method": false}, "notes_on_the_results": {"notes": ["They are fitted to E = −Σ J e·e over pairs of unit vectors, so a positive J favours parallel spins. There are 4 couplings, out to 9.3 Å, which take in those of longer bonds. The fit misses the energies by 0.00 meV per spin, where those energies span 0.25 meV per spin. One of the orders lies 0.25 meV per spin below the calculated order.", "All of one atom's couplings add up to: Co −0.25 meV.", "Cooled in UppASD, the model ends in another collinear order, 0.25 meV per spin below this order. In that state the Co–Co pairs at 6.80 Å that are parallel in this order have a mean cosine of −1.00, and the Co–Co pairs at 9.34 Å that are parallel in this order have a mean cosine of −1.00.", "In a classical Monte Carlo (UppASD) the cooled state orders at 0.27 K, against 0.94 K in mean field. Since that state isn't the collinear order that was calculated, neither of its temperatures is given as a value. In one direction its order has next to no stiffness, since its layers or chains are hardly coupled or since couplings cancel, and a lone layer or chain of such spins never quite orders. So the Monte Carlo's figure is only an estimate: the temperature at which the order spreads across the finite sample that was simulated, or across one of its layers. Whether and where the real crystal orders would depend on its anisotropy and on quantum fluctuations, which are left out.", "The remaining notes are on the crystal's structure and ground state.", "Its volume ends 8% smaller than in the measured structure from which it began. The calculation leaves out thermal and zero-point expansion.", "The magnetic order is undecided, since the lowest states are too close to rank with confidence."]}, "run_times": {"this_property": ["r²SCAN+rVV10 single point, 14 runs (106 atoms, 12 k-points, spin-polarised): 12 to 66 s each on 16 vCPUs, summing to 8.9 min.", "UppASD, classical Heisenberg Monte Carlo temperature scan with the model's ground state (1 spin and 4 couplings per cell, supercells of some thousands of spins): 18 s on 16 vCPUs (Intel Xeon).", "Together these used 2.4 vCPU-hours."]}}